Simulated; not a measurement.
{"formula": "ScGeNbO6", "space_group": "P4_2nm", "property": "large polarons", "method": {"name": "r²SCAN, by Fröhlich's model and Feynman's solution of it, from the band masses, the Born charges and the vibrations at Γ", "program": "dft", "known_error": "In our tests on six simple semiconductors and halides, the electrons' coupling lay within 20% of the value that follows from measurements in five (listed by Devreese, arXiv:cond-mat/0004497) and was half of it in CuCl (whose measured phonon we took from memory), and holes, edges of d or f bands and compounds of Pb, Bi or Po weren't tested."}, "notes": ["Masses are in electron masses, at the polar phonons' energy from each band edge, and α is the Fröhlich coupling. The model leaves out short-range forces, which can trap a carrier whatever its α.", "The remaining notes are on the crystal's structure and ground state.", "The gap in r²SCAN is typically 20 to 30% too narrow, by our tests."], "caution": "Some of these results are doubtful; see the notes after them.", "values": {"electron_frohlich_coupling": 2.73, "electron_polaron_binding_meV": 246, "electron_polaron_mass_m_e": 2.7, "hole_frohlich_coupling": 2.94, "hole_polaron_binding_meV": 267, "hole_polaron_mass_m_e": 3.6, "mean_longitudinal_polar_phonon_meV": 87}, "structure": {"cell": {"a": 4.654, "c": 9.133}, "sites": [["Sc", "2a", 0, 0, 0], ["Ge", "2a", 0, 0, 0.3301], ["Nb", "2a", 0, 0, 0.6676], ["O", "4c", 0.1835, 0.1835, 0.4888], ["O", "4c", 0.1957, 0.1957, 0.1779], ["O", "4c", 0.2078, 0.2078, 0.8186]], "relaxed_in": "r²SCAN", "starting_structure": "a calculated one from the Alexandria database"}, "ground_state": {"method": "r²SCAN", "program": "dft", "energy_above_hull_meV_per_atom": 64, "magnetic_order": "none"}, "notes_on_the_results": {"notes": ["ε∞ is 4.91 and ε₀ is 28.5, and 1/ε∞ − 1/ε₀, as a mean over directions, is 0.169. The longitudinal polar modes that screen most lie between 56 and 99 meV.", "Electrons, at Γ: the conductivity mass is 1.3, and α uses ⟨√m⟩² = 1.6. Summed over the polar modes, α is 2.73, and with a mean phonon of 87 meV the length √(ħ/2mω) is 5.2 Å. That is only a few atomic spacings, so the model's values are rough, and the carrier may well trap itself and hop. The polaron is bound by 246 meV, and its mass is 2.7. With the band's anisotropy, the coupling is taken to add to the polaron's mass as α = 3.24 would in a round band. By direction and band, the masses run from about 0.66 to 3.2 or more, so one mass stands for them only roughly.", "Holes, at Γ: the conductivity mass is 1.9, and α uses ⟨√m⟩² = 1.9. Summed over the polar modes, α is 2.94, and with a mean phonon of 87 meV the length √(ħ/2mω) is 4.8 Å. The polaron is bound by 267 meV, and its mass is 3.6. So heavy a carrier, with so short a length, may really be a small polaron, which this model doesn't describe."]}, "run_times": {"this_property": ["r²SCAN DFPT Γ-point phonons, permittivity and Born charges with their ground state (18 atoms, 64 k-points, further k-points of its own for the field's response): 58 s on 16 vCPUs (Intel Xeon).", "r²SCAN single point with band energies (18 atoms, 75 k-points, bands at 49 k-points): 34 s on 4 vCPUs (Intel Xeon).", "Together these used 18 vCPU-minutes."]}}